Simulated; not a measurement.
{"formula": "Hf4C3S", "space_group": "P6_3/mmc", "property": "orbital make-up of the electronic states", "method": {"name": "r²SCAN, with Löwdin's projections of the states", "program": "our DFT code", "known_error": "In our tests on 61 crystals, our DFT code and VASP agreed within 0.05 eV on a centre and 1 point on a share nine times in ten, but another choice of orbitals often changes a share by 10 to 60% of itself, and typically moves a centre by 0.1 eV, or by 0.3 for an early metal's d and 0.7 for a metal's p."}, "notes": ["Our DFT code projects the states on free atoms' orbitals, made orthogonal by Löwdin's method, and our own script averages over energy, so counts and shares are approximate.", "A shell's centre is the mean energy of the middle 80% of its filled states, over all its element's atoms, and its marks are the means around their 10% and 90% points. Its count includes its share of the bonds, so a formally empty shell has one too.", "Energies are from the Fermi level, and states are counted down to −17 eV. A shell may have gaps between its marks, so its centre is a mean and needn't be a level. Weight in a distant band can pull a mark far out, and the centre too.", "Densities of states are of both spins, and are converged to about 5%, except beside narrow peaks and in dips. Those at the Fermi level are averaged over about 0.1 eV, so beside a steep edge they take in its tail.", "The rest of the states lies in shells that aren't named, such as most elements' outer s, or in no orbital, as between the atoms. Most metals' empty p shells aren't projected on, so their neighbours' counts and shares take in part of that weight.", "These states are calculated without spin–orbit coupling, which would split Hf 5d."], "values": {"filled_shells": {"Hf 5d": {"electrons_per_atom": 2.9, "centre_eV": null, "lower_mark_eV": null, "upper_mark_eV": -1.4}, "C 2p": {"electrons_per_atom": 3.4, "centre_eV": -3.85, "lower_mark_eV": -5.7, "upper_mark_eV": -2.6}, "S 3p": {"electrons_per_atom": 4.6, "centre_eV": -5.75, "lower_mark_eV": -7.5, "upper_mark_eV": -3.5}}, "states_at_the_fermi_level_per_eV_per_atom": 0.22, "mean_states_per_eV_per_atom_in_ranges_from_the_fermi_level": {"−1.5 to 0 eV": 0.14, "−0.3 to 0 eV": 0.14, "0 to 0.3 eV": 0.41, "0 to 1.5 eV": 0.35}, "shares_at_the_fermi_level_percent": {"Hf 5d": 82, "C 2p": 11, "S 3p": 2, "the rest": 6}, "states_at_the_fermi_level_per_eV_per_atom_of_its_element": {"Hf 5d": 0.36, "C 2p": 0.064, "S 3p": 0.034}}, "structure": {"cell": {"a": 3.34, "c": 22.684}, "sites": [["Hf", "4e", 0, 0, 0.1686], ["Hf", "4f", "1/3", "2/3", 0.0561], ["C", "2a", 0, 0, 0], ["C", "4f", "1/3", "2/3", 0.6193], ["S", "2c", "1/3", "2/3", 0.25]], "relaxed_in": "r²SCAN", "starting_structure": "a calculated one from the Open Quantum Materials Database"}, "ground_state": {"method": "r²SCAN", "program": "our DFT code", "energy_above_hull_meV_per_atom": 14, "magnetic_order": "none"}, "notes_on_the_results": {"notes": ["Part of Hf 5d lies far down, among the s bands, which pull its lower mark down to −10.9 eV, and can pull its centre too, which comes out at −4.56 eV, so neither is given as a value.", "Within 1.5 eV of the Fermi level the density of states, per eV and atom and averaged over about 0.1 eV, is highest (0.55) at +0.25 eV. It stays above half of that from +0.08 to +0.58 eV. Within 1.5 eV of the Fermi level it is lowest (0.11) at −1.35 eV."]}, "run_times": {"this_property": ["Our DFT code, r²SCAN single point with density of states (16 atoms, 432 k-points, 1,587-point k-mesh for the density of states): 23 s on 16 vCPUs (AMD EPYC)."]}}